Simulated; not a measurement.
{"formula": "CrRuRhSi", "space_group": "F-43m", "property": "orbital make-up of the electronic states", "method": {"name": "r²SCAN, with Löwdin's projections of the states", "program": "our DFT code", "known_error": "In our tests on 61 crystals, our DFT code and VASP agreed within 0.05 eV on a centre and 1 point on a share nine times in ten, but another choice of orbitals often changes a share by 10 to 60% of itself, and typically moves a centre by 0.1 eV, or by 0.3 for an early metal's d and 0.7 for a metal's p."}, "notes": ["Our DFT code projects the states on free atoms' orbitals, made orthogonal by Löwdin's method, and our own script averages over energy, so counts and shares are approximate.", "A shell's centre is the mean energy of the middle 80% of its filled states, over all its element's atoms, and its marks are the means around their 10% and 90% points. Its count includes its share of the bonds, so a formally empty shell has one too.", "Energies are from the Fermi level, and states are counted down to −12 eV, or −17 for Cr 3d and Si 3p. A shell may have gaps between its marks, so its centre is a mean and needn't be a level. Weight in a distant band can pull a mark far out, and the centre too.", "Densities of states are of both spins, and are converged to about 5%, except beside narrow peaks and in dips. Those at the Fermi level are averaged over about 0.1 eV, so beside a steep edge they take in its tail.", "The rest of the states lies in shells that aren't named, such as most elements' outer s, or in no orbital, as between the atoms. Most metals' empty p shells aren't projected on, so their neighbours' counts and shares take in part of that weight.", "The remaining notes are on the crystal's structure and ground state.", "r²SCAN puts the magnetic metals Cr, Fe and Co too low in energy beside many of their compounds, so one that has been made can seem unstable, most of all where that element is among its competing phases.", "r²SCAN can give a metal moments that are too large, or that the real one lacks, and can choose the wrong order."], "caution": "The crystal's structure or ground state is in some doubt; see the notes after the results.", "structure": {"cell": {"a": 5.919}, "sites": [["Cr", "4a", 0, 0, 0], ["Ru", "4c", 0.25, 0.25, 0.25], ["Rh", "4d", 0.75, 0.75, 0.75], ["Si", "4b", 0.5, 0.5, 0.5]], "relaxed_in": "r²SCAN", "starting_structure": "a calculated one from the Alexandria database"}, "values": {"filled_shells": {"Cr 3d": {"electrons_per_atom": 4.9, "centre_eV": -2.38, "lower_mark_eV": -5.5, "upper_mark_eV": -0.6}, "Ru 4d": {"electrons_per_atom": 7.5, "centre_eV": -3.27, "lower_mark_eV": -5.9, "upper_mark_eV": -1.4}, "Rh 4d": {"electrons_per_atom": 8.3, "centre_eV": -3.79, "lower_mark_eV": -6.0, "upper_mark_eV": -1.7}, "Si 3p": {"electrons_per_atom": 2.8, "centre_eV": -5.04, "lower_mark_eV": -6.9, "upper_mark_eV": -1.9}}, "states_at_the_fermi_level_per_eV_per_atom": 0.89, "mean_states_per_eV_per_atom_in_ranges_from_the_fermi_level": {"−1.5 to 0 eV": 0.6, "−0.3 to 0 eV": 0.67, "0 to 0.3 eV": 0.71, "0 to 1.5 eV": 0.7}, "shares_at_the_fermi_level_percent": {"Cr 3d": 38, "Ru 4d": 34, "Rh 4d": 22, "Si 3p": 4, "the rest": 2}, "states_at_the_fermi_level_per_eV_per_atom_of_its_element": {"Cr 3d": 1.36, "Ru 4d": 1.19, "Rh 4d": 0.76, "Si 3p": 0.16}}, "ground_state": {"method": "r²SCAN", "program": "our DFT code", "energy_above_hull_meV_per_atom": 65, "magnetic_order": "antiferromagnetic"}, "notes_on_the_results": {"notes": ["Within 1.5 eV of the Fermi level the density of states, per eV and atom and averaged over about 0.1 eV, is highest (1.11) at −1.05 eV. Within 1.5 eV of the Fermi level it is lowest (0.052) at −0.55 eV.", "The remaining notes are on the crystal's structure and ground state.", "In its magnetic order, a distortion shifts atoms by up to 0.05 Å, which is averaged out in the structure that is given."]}, "run_times": {"this_property": ["Our DFT code, r²SCAN single point with density of states (16 atoms, 10×10×10 k-mesh, 18×18×18 k-mesh for the density of states, spin-polarised): 2.3 min on 16 vCPUs (AMD EPYC)."]}}